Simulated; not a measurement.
{"formula": "ZrCoIrGa", "space_group": "F-43m", "property": "magnetocrystalline anisotropy and orbital moments", "method": {"name": "r²SCAN with spin–orbit coupling, in the projected form, by second variation, summed by tetrahedra", "program": "dft", "known_error": "On 20 ferromagnetic metals in our tests, given their measured structures and orders, it had the measured easy direction for 16 and the anisotropy constant within a factor of two for 10, but another order can reverse its sign. r²SCAN has no unique form for spins that can tilt. On 60 random magnets with small cells, in the DFT code but with smearing, older PAW data and coarser k-meshes, the spin–orbit part in its multicollinear form, which we trust less, differed from the projected form's by a median of 21%, and had the other sign for 6. In the projected form, second variation came within 10% of self-consistent runs for 56 of the 58 of those that had both."}, "notes": ["With so heavy an element, second variation can be a third off a self-consistent result.", "The anisotropy is for 0 K, and includes the dipolar energy. We haven't tested the orbital moments against measurements.", "The remaining notes are on the crystal's structure and ground state.", "r²SCAN puts the magnetic metals Cr, Fe and Co too low in energy beside many of their compounds, so one that has been made can seem unstable, most of all where that element is among its competing phases.", "r²SCAN can give a metal moments that are too large, or that the real one lacks, and can choose the wrong order."], "values": {"anisotropy_constant_MJ_per_m3": -2.67, "anisotropy_energy_meV_per_magnetic_atom": -1.0, "easy_plane_at_right_angles_to": "a", "direction_is_clear_of_the_k_point_error": true, "orbital_moments_μB": {"spins along a": {"Co": 0.036, "Ir": 0.026}, "spins along b": {"Co": 0.037, "Ir": 0.011}}}, "structure": {"cell": {"a": 6.231}, "sites": [["Zr", "4a", 0, 0, 0], ["Co", "4c", 0.25, 0.25, 0.25], ["Ir", "4d", 0.75, 0.75, 0.75], ["Ga", "4b", 0.5, 0.5, 0.5]], "relaxed_in": "r²SCAN", "starting_structure": "a calculated one from the Alexandria database"}, "ground_state": {"method": "r²SCAN", "program": "dft", "energy_above_hull_meV_per_atom": 35, "magnetic_order": "antiferromagnetic"}, "notes_on_the_results": {"notes": ["In the calculated order, spins are opposed in 2/3 of the Co–Co pairs at 4.41 Å and in none at 6.23 Å. The real crystal's pattern can be another.", "Spin–orbit coupling is added to the collinear state by second variation. In r²SCAN the spin moments within atomic spheres are Co ±1.52, Ir ±0.09 μB.", "The spins lie in the plane at right angles to a. Along a they cost 1.01 meV per magnetic atom more, so K = −2.67 MJ/m³, to within about 0.09 from the k-points and how they are summed.", "In meV per magnetic atom, the energy along b less that along a is made of −0.94 from spin–orbit coupling in second variation with smearing, −0.06 from removing the smearing and −0.01 from the dipolar fields between the atoms (without a sample's shape). Half the change in each element's spin–orbit energy is Zr −0.15, Co −0.08, Ir −0.55, Ga +0.04. That splits what two elements cause together equally between them, and would add up to the first part if second order were exact.", "Orbital moments are means over a site's atoms, projected on orthogonalised (Löwdin) atomic orbitals, in second variation, and positive where parallel to the atom's spin.", "The dipolar part is summed over the spin density of the run without spin–orbit coupling. It leaves out each atom's field on itself, taking an atom to be all the points that lie nearest to it.", "In its projected form, r²SCAN sees the spin density only along the direction that is being tested, so a tilt of the spins away from that direction has no exchange field.", "The finest k-mesh has 3,456 points. The directions' energies are summed on it by tetrahedra, which have no smearing but converge more slowly with the k-mesh. The density, the spin and orbital moments and the elements' shares have a Gaussian smearing of 0.1 eV. The PAW data and the cutoff, of 627 eV, are the defaults of the DFT code.", "The remaining notes are on the crystal's structure and ground state.", "The crystal's relaxation began in space group I-4m2 with 4 atoms in the primitive cell, and ended within 0.03 Å of the higher symmetry of space group F-43m."]}, "run_times": {"this_property": ["r²SCAN single point (8 atoms, 432 k-points, spin-polarised): 61 s on 4 vCPUs (Intel Xeon).", "NumPy and SciPy, dipolar sum over the spin density: 6 s on 4 vCPUs (Intel Xeon).", "r²SCAN single point with force-theorem magnetic anisotropy, continued from the converged state (8 atoms, 432 k-points, 3,456-point k-mesh for the non-self-consistent bands, spin-polarised): 8.1 min on 4 vCPUs (Intel Xeon).", "Together these used 37 vCPU-minutes."]}}